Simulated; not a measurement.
{"formula": "LaSc0.5Pd0.5O3", "space_group": "Pnma", "property": "random alloy", "of": {"alloy": "LaSc1-xPdxO3", "x": 0.5}, "method": {"name": "r²SCAN on a special quasirandom cell of 80 atoms, at 0 K and without the entropy of mixing; the gap is HSE06's without spin–orbit coupling, from that cell's highest filled level to its lowest empty one", "program": "The DFT code, and icet 4.0 for the arrangement", "known_error": "In our one test on a magnet of a 4d or 5d metal HSE06's gap was about 2 eV wider than the measured one, and in 44 magnetic insulators of 3d metals it missed by 0.7 eV on average."}, "notes": ["The gap is that of one small arrangement, whose outermost levels may lie on a few atoms, so it can differ in a larger cell.", "Without a U, r²SCAN's gap in a compound with moments on an open d shell can be several times too narrow, or missing.", "HSE06 can hold up the moments of an open d shell, and open a false gap in a compound that is really a metal, or make a real gap far too wide.", "The distances are means over each shared site's 6 nearest atoms."], "caution": "Some of these results are doubtful; see the notes after them.", "structure": {"cell": {"a": 5.833, "b": 7.975, "c": 5.67}, "sites": [["La", "4c", 0.0518, 0.25, 0.488], [{"Sc": 0.5, "Pd": 0.5}, "4a", 0, 0, 0], ["O", "4c", 0.4683, 0.25, 0.5974], ["O", "8d", 0.2039, 0.5508, 0.7014]], "relaxed_in": "r²SCAN", "starting_structure": "one between the relaxed LaScO3 and LaPdO3, both begun in the structure of LaScO3, which is a measured one from the Crystallography Open Database"}, "values": {"band_gap_eV": 1.08, "mixing_energy_meV_per_atom": 5.7, "interaction_parameter_eV_per_shared_site": 0.114, "formation_energy_eV_per_atom": -2.986, "net_spin_moment_μB_per_atom": 0.05, "mean_sizes_of_spin_moments_in_atomic_spheres_μB": {"Pd": 0.31}, "density_g_per_cm3": 6.62, "volume_Å3_per_atom": 13.18, "volume_above_vegards_law_percent": 0.1, "mean_nearest_neighbour_distances_Å": {"Sc–O": 2.1, "Pd–O": 2.1}}, "ground_state": {"method": "r²SCAN", "program": "dft", "energy_above_hull_meV_per_atom": 26}, "notes_on_the_results": {"notes": ["Among measured and predicted phases the hull is of LaScO3 (Pnma), La2Pd2O7 (Fd-3m) and La2Pd2O5 (P4_2/m), and lies 20 meV per atom below the end members in this structure, from which the mixing energy is taken.", "Neither end member was found to have moments, and the cell was started with parallel spins on Pd. Another cell, which was started without spin, gave a mixing energy of 8.0 meV per atom, at x = 0.5. No other start was tried, so a lower state may exist.", "The structure is the supercell's average, in LaScO3's symmetry, and the atoms lie up to 0.26 Å from its sites. A learned potential took the relaxation's first steps, and DFT finished it.", "The formation energy is relative to double hcp La, fcc Pd (ferromagnetic in r²SCAN, unlike the real metal; the moments lower that metal by about 10 meV per Pd atom), hcp Sc (ferromagnetic in r²SCAN, unlike the real metal; the moments lower that metal by about 40 meV per Sc atom) and O₂ molecules."]}, "run_times": {"this_property": ["r²SCAN single point, 2 runs (20 atoms): 14 s (36 k-points, spin-polarised) and 15 s (150 k-points) on 4 vCPUs (AMD EPYC).", "r²SCAN relaxation (20 atoms, 36 k-points, 5 steps): 15 s on 4 vCPUs (AMD EPYC).", "r²SCAN single point with band energies (20 atoms, 36 k-points, bands at 72 k-points): 9 s on 16 vCPUs (AMD EPYC).", "r²SCAN single point with band energies, 2 runs (20 atoms, 36 k-points): 11 s (bands at 15 k-points) and 14 s (bands at 19 k-points) on 4 vCPUs (AMD EPYC).", "The learned potential PET-MAD, first guess at the structure, which DFT may not use (20 atoms): 13 s on 4 vCPUs (Intel Xeon).", "r²SCAN single point, 7 runs (20 atoms): from 12 s (72 k-points, light settings) to 31 s (36 k-points, spin-polarised) on 4 vCPUs (AMD EPYC), summing to 2.6 min.", "r²SCAN single point, 30 runs: from 8 s (20 atoms, 72 k-points, spin-polarised, light settings) to 5.2 min (80 atoms, 5×5×5 k-mesh) on 16 vCPUs (AMD EPYC), summing to 22 min.", "r²SCAN single point (80 atoms, 5×5×5 k-mesh, spin-polarised): 7.1 min on 32 vCPUs (AMD EPYC).", "r²SCAN relaxation, 10 runs: from 13 s (20 atoms, 72 k-points, spin-polarised, 2 steps) to 11 min (80 atoms, 60 k-points, spin-polarised, 5 steps) on 16 vCPUs (AMD EPYC), summing to 26 min.", "r²SCAN single point with band energies (20 atoms, 200 k-points, bands at 148 k-points): 19 s on 16 vCPUs (AMD EPYC).", "r²SCAN single point with band energies, 2 runs (80 atoms, 5×5×5 k-mesh, spin-polarised): 8.8 min (bands at 73 k-points) and 10 min (bands at 119 k-points) on 32 vCPUs (AMD EPYC).", "The learned potential PET-OMat, relaxations of the shaken end members, with the choice of their supercell (80 atoms): 23 s on 4 vCPUs (Intel Xeon).", "icet and the learned potential PET-OMat, search for a special quasirandom structure, and its relaxation to start DFT from (80 atoms): 47 s on 4 vCPUs (Intel Xeon).", "r²SCAN relaxation, unconverged, 2 runs (80 atoms, 60 k-points): 9.2 min (7 steps) and 19 min (spin-polarised, 6 steps) on 16 vCPUs (AMD EPYC).", "HSE06 single point with band energies (80 atoms, 8 k-points, bands at 3 k-points, spin-polarised): 4.4 min on 32 vCPUs (AMD EPYC).", "Together these used 37 vCPU-hours.", "Its runs, timed or not, include those on its pure end members."]}}